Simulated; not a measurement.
{"formula": "Ag2PbSeS", "space_group": "I4cm", "property": "spin–orbit splittings at the band edges", "method": {"name": "r²SCAN with spin–orbit coupling", "program": "dft", "known_error": "In our tests on 11 semiconductors with no atom heavier than tellurium, r²SCAN's split-off energies were typically 5% under the measured ones (in Carrier and Wei, arXiv:cond-mat/0403409), while its gaps are usually too narrow, and its spin splittings have had only one test against measurement (Sakano et al., arXiv:1205.3005)."}, "notes": ["The bands, and so the gap, were made self-consistent with spin–orbit coupling, with no atom moved.", "Coordinates of k are in the reciprocal axes of the conventional cell.", "The remaining notes are on the crystal's structure and ground state.", "The ground state's two gaps alone don't show whether spin–orbit coupling has inverted the bands.", "r²SCAN+rVV10 puts Cu's and Ag's filled d levels too high, so such a compound's gap is typically 0.6 to 1.1 eV too narrow, and can close.", "With spin–orbit coupling a gap in r²SCAN+rVV10 is usually too narrow, unless the bands are inverted, so it needn't be nearer the real one than the gap without."], "caution": "Some of these results are doubtful; see the notes after them.", "values": {"r²SCAN_gap_without_the_coupling_eV": 0.8, "r²SCAN_gap_with_the_coupling_eV": 0.3, "valence_top_at": "near k = (0.49, 0.49, 0)", "conduction_bottom_at": "near k = (0.53, 0.47, 0)", "valence_spin_splitting_meV": 20, "valence_spin_splitting_coefficient_α_eV_Å": 0.68, "conduction_spin_splitting_meV": 150, "conduction_spin_splitting_coefficient_α_eV_Å": 2.1}, "structure": {"cell": {"a": 6.151, "c": 12.676}, "sites": [["Ag", "8c", 0.1657, 0.6657, 0], ["Pb", "4a", 0, 0, 0.2048], ["Se", "4b", 0.5, 0, 0.1814], ["S", "4a", 0, 0, 0.4173]], "relaxed_in": "r²SCAN+rVV10", "starting_structure": "a calculated one from the Alexandria database"}, "ground_state": {"method": "r²SCAN+rVV10", "program": "dft", "energy_above_hull_meV_per_atom": 54, "magnetic_order": "none"}, "notes_on_the_results": {"notes": ["In so narrow a gap the coupling may have inverted the bands, which this calculation doesn't check.", "Without the coupling, neither edge is a threefold level that lies clear of the other bands, so no split-off energy is given.", "Spins at the valence edge: the band's two branches lie 20 meV apart. The edge lies 0.015 Å⁻¹ from the zone-boundary point k = (0.5, 0.5, 0), where time reversal makes them meet, and 5.5 meV higher than the band there. Near that point they part by 2αk, with a linear coefficient α of 0.68 eV Å along [1 1 0], 0.36 along [1 −1 0], and next to nothing at right angles to both. The spins circle round the point at right angles to k, in Rashba's pattern. Their component along any one axis makes up at most 78% of their squared length, with each direction of k weighted by its splitting squared. The points that are equivalent to it, or nearly, have other axes, and over them all the share is 50%. Rashba's pattern makes up 92% of the spins' squared length, with the same weights.", "Spins at the conduction edge: the band's two branches lie 147 meV apart. The edge lies 0.038 Å⁻¹ from the zone-boundary point k = (0.5, 0.5, 0), where time reversal makes them meet, and 38 meV lower than the band there. Near that point they part by 2αk, with a linear coefficient α of 2.08 eV Å along [1 −1 0], 1.71 along [1 1 0], and next to nothing at right angles to both. The spins keep mostly to one axis, along [1 1 0]. Their component along it makes up 92% of their squared length, with each direction of k weighted by its splitting squared. The points that are equivalent to it, or nearly, have other axes, and over them all the share is 50%. Rashba's pattern makes up 22% of the spins' squared length, with the same weights."]}, "run_times": {"this_property": ["r²SCAN single point, 2 runs (10 atoms): 14 s (36 k-points) and 23 s (144 k-points) on 4 vCPUs (Intel Xeon).", "r²SCAN single point with band energies, 2 runs (10 atoms, 5×5×5 k-mesh): 21 s (bands at 4 k-points) and 43 s (bands at 61 k-points) on 4 vCPUs (Intel Xeon).", "r²SCAN+SOC single point with band energies (10 atoms, 75 k-points, with a search for the band edges over many further k-points): 39 s on 16 vCPUs (Intel Xeon).", "Together these used 17 vCPU-minutes."]}}